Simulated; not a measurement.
{"formula": "SrAl2Sb2O7", "space_group": "R32", "property": "point defect", "of": {"defect": "Sb on Al's site"}, "method": {"name": "HSE06 supercell at one k-point, with the atoms held where r²SCAN left them after a search in PBEsol, and corrected for its size", "program": "VASP 6.6.1, with our DFT code for the band gap and the permittivities, and pydefect 0.10.1 for the correction"}, "notes": ["Charges from +2 to 0 were calculated, in a supercell of 48 atoms whose images lie 9.9 Å apart. There, at one mean-value k-point, away from Γ, VASP relaxed nine defect structures with PBEsol, and then, with r²SCAN, the best at each charge that the defect held. A relaxation stops, often at its first step in the second functional, once it is predicted to gain under 4 meV more in the first or 8 meV in the second, and that gain is counted. One that runs out of steps may have up to 50 meV left. The size correction (after Kumagai and Oba) uses a static permittivity of 6.0 to 8.8 by axis.", "VASP then ran HSE06 on three of the defect's structures and on the perfect cell, with the atoms held. Those are the states that were stable in r²SCAN or might become so, and the hybrid hasn't tested any other charge. The valence-band top is the perfect cell's highest level, moved by r²SCAN's step from its k-point to the true top, and the gap of 4.4 eV is HSE06's by our DFT code. These values leave out spin–orbit coupling, which hardly changes the ground state's gap.", "Only the nearest neighbours are listed, so longer bonds may be left out.", "The remaining notes are on the crystal's structure and ground state.", "The gap in r²SCAN is typically 20 to 30% too narrow, by our tests."], "caution": "Some of these results are doubtful; see the notes after them.", "values": {"host_band_gap_eV": 4.38, "stable_charges": [2, 1, 0], "further_charges_may_be_stable": true, "transition_levels": [{"charges": "+2/+1", "above_valence_band_eV": 1.21, "below_conduction_band_eV": 3.17}, {"charges": "+1/0", "above_valence_band_eV": 1.52, "below_conduction_band_eV": 2.85}]}, "structure": {"cell": {"a": 5.36, "c": 23.355}, "sites": [["Sr", "3a", 0, 0, 0], ["Al", "6c", 0, 0, 0.4263], ["Sb", "6c", 0, 0, 0.2214], ["O", "3b", 0, 0, 0.5], ["O", "18f", -0.0002, 0.613, 0.0672]], "relaxed_in": "r²SCAN", "starting_structure": "a calculated one, made by putting other elements into a structure from the Materials Project or the Crystallography Open Database and relaxing it with the learned potential PET-OMat"}, "ground_state": {"method": "r²SCAN", "program": "our DFT code", "energy_above_hull_meV_per_atom": 25, "magnetic_order": "none"}, "notes_on_the_results": {"notes": ["As the Fermi level rises through the gap, the defect's charge goes from +2 to +1, then 0. (+2/+1) lies 1.21 eV above the valence-band top and 3.17 eV below the conduction-band bottom. (+1/0) lies 1.52 eV above the valence-band top and 2.85 eV below the conduction-band bottom. No negative state was found to be stable in the gap.", "Counting from the valence-band top, the study from r²SCAN's energies, in the same gap, has (+2/+1) at 0.99 eV; (+1/0) at 1.44 eV.", "At a charge of +2, it has 4 O at 1.84 to 1.88 Å, where Al had 4 O at 1.72 to 1.77 Å. At a charge of +1, with one unpaired electron and 87% of the atoms' spin on one Sb and three O, it has 4 O at 1.93 to 2.00 Å, where Al had 4 O at 1.72 to 1.77 Å, and lies 0.5 Å off the site. At a charge of 0, it has 4 O at 1.98 to 2.13 Å, where Al had 4 O at 1.72 to 1.77 Å, and lies 0.7 Å off the site.", "No run was made at a negative charge, since the search stops where PBEsol shows no level of the defect's own for more electrons, so such a state isn't ruled out.", "HSE06 often makes so wide a gap too narrow, by a few tenths of an eV or, in the widest, by over 2 eV, so levels may lie further from one edge or both than is given, and one just inside the true gap may be missed."], "on_the_method": {"known_error": "This sort of defect wasn't checked systematically, but donors' levels deeper than 0.1 eV were 0.3 eV from measured ones on average, and anion vacancies' 0.5 eV."}}, "run_times": {"this_property": ["Our DFT code, r²SCAN single point (12 atoms, 49 k-points): 4 s on 4 vCPUs (AMD EPYC).", "Our DFT code, HSE06 single point (12 atoms, 36 k-points): 21 s on 16 vCPUs (AMD EPYC).", "Our DFT code, r²SCAN single point with band energies (12 atoms, 108 k-points, bands at 4 k-points): 11 s on 4 vCPUs (AMD EPYC).", "Our DFT code, r²SCAN DFPT Γ-point phonons, permittivity and Born charges with their ground state (12 atoms, 49 k-points, further k-points of its own for the field's response): 29 s on 16 vCPUs (AMD EPYC).", "pydefect, finite-size charge corrections, 9 runs: 2 to 4 s each on 4 vCPUs, summing to 21 s.", "Its runs, timed or not, include those on the perfect crystal, and the semilocal search for the defect's structures."]}}